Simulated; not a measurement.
{"formula": "C10H17IO5", "space_group": "P2_1", "property": "electric field gradients and quadrupole couplings", "method": {"name": "r²SCAN+rVV10", "program": "dft", "known_error": "In our tests on 74 crystals, 83 quadrupole couplings of various elements lay typically 10% from the measured ones, and within 25% four times in five, though small ones can be far off."}, "notes": ["The gradients are for atoms at rest. Vzz is the tensor's principal value of largest size. A coupling is the size of eQVzz/h, for the isotope's tabulated quadrupole moment Q (Stone, IAEA, INDC(NDS)-0833, 2021). A site's number counts its element's sites in the structure's order.", "Spin–orbit coupling is left out, which can move the gradients at and beside I. In our tests it moved some heavy elements' by next to nothing, and Bi's in Bi₂Se₃ by over half.", "Our tests had no ²H. Where water or a CH₃, NH₃ or NH₄ group turns, a measured coupling is an average, and can be far smaller.", "The remaining notes are on the crystal's structure and ground state.", "In a crystal of molecules, the gap in r²SCAN+rVV10 was typically 35 to 45% narrower than by G₀W₀ in our tests.", "With spin–orbit coupling a gap in r²SCAN+rVV10 is usually too narrow, so it needn't be nearer the real one than the gap without."], "caution": "Some of these results are doubtful; see the notes after them.", "values": {"sites": {"C1": {"Vzz_1e21_V_per_m2": 3.62, "asymmetry": 0.14}, "C2": {"Vzz_1e21_V_per_m2": 3.93, "asymmetry": 1.0}, "C3": {"Vzz_1e21_V_per_m2": 0.59, "asymmetry": 0.73}, "C4": {"Vzz_1e21_V_per_m2": 3.49, "asymmetry": 0.18}, "C5": {"Vzz_1e21_V_per_m2": 0.77, "asymmetry": 0.48}, "C6": {"Vzz_1e21_V_per_m2": 3.2, "asymmetry": 0.11}, "C7": {"Vzz_1e21_V_per_m2": -3.54, "asymmetry": 0.83}, "C8": {"Vzz_1e21_V_per_m2": 3.58, "asymmetry": 0.29}, "C9": {"Vzz_1e21_V_per_m2": 4.55, "asymmetry": 0.06}, "C10": {"Vzz_1e21_V_per_m2": 3.77, "asymmetry": 0.22}, "H1": {"Vzz_1e21_V_per_m2": 3.65, "asymmetry": 0.12, "isotope": "2H", "quadrupole_coupling_size_MHz": 0.252, "highest_NQR_line_MHz": 0.197}, "H2": {"Vzz_1e21_V_per_m2": 2.82, "asymmetry": 0.03, "isotope": "2H", "quadrupole_coupling_size_MHz": 0.195, "highest_NQR_line_MHz": 0.148}, "H3": {"Vzz_1e21_V_per_m2": 2.76, "asymmetry": 0.03, "isotope": "2H", "quadrupole_coupling_size_MHz": 0.191, "highest_NQR_line_MHz": 0.144}, "H4": {"Vzz_1e21_V_per_m2": 2.57, "asymmetry": 0.05, "isotope": "2H", "quadrupole_coupling_size_MHz": 0.178, "highest_NQR_line_MHz": 0.136}, "H5": {"Vzz_1e21_V_per_m2": 2.65, "asymmetry": 0.05, "isotope": "2H", "quadrupole_coupling_size_MHz": 0.183, "highest_NQR_line_MHz": 0.14}, "H6": {"Vzz_1e21_V_per_m2": 2.8, "asymmetry": 0.03, "isotope": "2H", "quadrupole_coupling_size_MHz": 0.193, "highest_NQR_line_MHz": 0.147}, "H7": {"Vzz_1e21_V_per_m2": 2.79, "asymmetry": 0.03, "isotope": "2H", "quadrupole_coupling_size_MHz": 0.193, "highest_NQR_line_MHz": 0.146}, "H8": {"Vzz_1e21_V_per_m2": 2.82, "asymmetry": 0.04, "isotope": "2H", "quadrupole_coupling_size_MHz": 0.195, "highest_NQR_line_MHz": 0.148}, "H9": {"Vzz_1e21_V_per_m2": 2.75, "asymmetry": 0.02, "isotope": "2H", "quadrupole_coupling_size_MHz": 0.19, "highest_NQR_line_MHz": 0.144}, "H10": {"Vzz_1e21_V_per_m2": 2.52, "asymmetry": 0.03, "isotope": "2H", "quadrupole_coupling_size_MHz": 0.174, "highest_NQR_line_MHz": 0.132}, "H11": {"Vzz_1e21_V_per_m2": 2.57, "asymmetry": 0.04, "isotope": "2H", "quadrupole_coupling_size_MHz": 0.178, "highest_NQR_line_MHz": 0.135}, "H12": {"Vzz_1e21_V_per_m2": 2.78, "asymmetry": 0.1, "isotope": "2H", "quadrupole_coupling_size_MHz": 0.192, "highest_NQR_line_MHz": 0.149}, "H13": {"Vzz_1e21_V_per_m2": 2.77, "asymmetry": 0.02, "isotope": "2H", "quadrupole_coupling_size_MHz": 0.191, "highest_NQR_line_MHz": 0.144}, "H14": {"Vzz_1e21_V_per_m2": 2.53, "asymmetry": 0.03, "isotope": "2H", "quadrupole_coupling_size_MHz": 0.175, "highest_NQR_line_MHz": 0.133}, "H15": {"Vzz_1e21_V_per_m2": 2.71, "asymmetry": 0.08, "isotope": "2H", "quadrupole_coupling_size_MHz": 0.187, "highest_NQR_line_MHz": 0.144}, "H16": {"Vzz_1e21_V_per_m2": 2.72, "asymmetry": 0.09, "isotope": "2H", "quadrupole_coupling_size_MHz": 0.188, "highest_NQR_line_MHz": 0.145}, "H17": {"Vzz_1e21_V_per_m2": 2.77, "asymmetry": 0.04, "isotope": "2H", "quadrupole_coupling_size_MHz": 0.192, "highest_NQR_line_MHz": 0.146}, "O1": {"Vzz_1e21_V_per_m2": -19.0, "asymmetry": 0.9, "isotope": "17O", "quadrupole_coupling_size_MHz": 11.7, "highest_NQR_line_MHz": 3.16}, "O2": {"Vzz_1e21_V_per_m2": -16.4, "asymmetry": 0.96, "isotope": "17O", "quadrupole_coupling_size_MHz": 10.1, "highest_NQR_line_MHz": 2.7}, "O3": {"Vzz_1e21_V_per_m2": -19.2, "asymmetry": 0.86, "isotope": "17O", "quadrupole_coupling_size_MHz": 11.9, "highest_NQR_line_MHz": 3.21}, "O4": {"Vzz_1e21_V_per_m2": -18.1, "asymmetry": 0.93, "isotope": "17O", "quadrupole_coupling_size_MHz": 11.2, "highest_NQR_line_MHz": 2.99}, "O5": {"Vzz_1e21_V_per_m2": 17.7, "asymmetry": 0.98, "isotope": "17O", "quadrupole_coupling_size_MHz": 10.9, "highest_NQR_line_MHz": 2.91}, "I": {"Vzz_1e21_V_per_m2": 102, "asymmetry": 0.02, "Vzz_axis": "towards a neighbouring C", "isotope": "127I", "quadrupole_coupling_size_MHz": 1704, "highest_NQR_line_MHz": 511}}}, "structure": {"cell": {"a": 8.116, "b": 10.34, "c": 8.172, "beta": 117.87}, "sites": [["C", "2a", 0.0398, 0, 0.4218], ["C", "2a", 0.0517, 0.8521, 0.2139], ["C", "2a", 0.0814, 0.3559, 0.9914], ["C", "2a", 0.1371, 0.0591, 0.3197], ["C", "2a", 0.142, 0.7211, 0.2786], ["C", "2a", 0.1784, 0.9598, 0.6173], ["C", "2a", 0.3039, 0.1446, 0.4375], ["C", "2a", 0.3067, 0.0737, 0.7152], ["C", "2a", 0.3733, 0.3646, 0.5198], ["C", "2a", 0.4389, 0.0377, 0.9118], ["H", "2a", -0.009, 0.8567, 0.648], ["H", "2a", 0.0094, 0.3257, 0.0688], ["H", "2a", 0.0367, 0.645, 0.2352], ["H", "2a", 0.0385, 0.1153, 0.2], ["H", "2a", 0.0664, 0.5634, 0.5746], ["H", "2a", 0.1349, 0.4537, 0.0344], ["H", "2a", 0.1989, 0.291, 0.0231], ["H", "2a", 0.2233, 0.7191, 0.4292], ["H", "2a", 0.235, 0.7008, 0.2193], ["H", "2a", 0.2248, 0.1596, 0.7101], ["H", "2a", 0.2672, 0.8825, 0.6092], ["H", "2a", 0.3023, 0.4576, 0.4936], ["H", "2a", 0.3637, 0.0103, 0.987], ["H", "2a", 0.4007, 0.1483, 0.3783], ["H", "2a", 0.4549, 0.3484, 0.6685], ["H", "2a", 0.4656, 0.3642, 0.4563], ["H", "2a", 0.4675, 0.4602, 0.0816], ["O", "2a", 0.0504, 0.39, 0.6883], ["O", "2a", 0.0883, 0.919, 0.7202], ["O", "2a", 0.1966, 0.9466, 0.2621], ["O", "2a", 0.2314, 0.2684, 0.4357], ["O", "2a", 0.4125, 0.0987, 0.6191], ["I", "2a", 0.3806, 0.6949, 0.9356]], "relaxed_in": "r²SCAN+rVV10", "starting_structure": "a measured one from the Crystallography Open Database"}, "ground_state": {"method": "r²SCAN+rVV10", "program": "dft", "energy_above_hull_meV_per_atom": 207, "magnetic_order": "none"}, "notes_on_the_results": {"notes": ["Among the atoms of I, Vzz lies along 2 different directions.", "By Löwdin's projections, I's p orbital along the axis of Vzz holds 1.13 electrons, and the two across it 1.95 each on average. These counts move charge from anions to cations, so they compare only between sites with like neighbours, and to about 0.03 electron. In our tests such counts followed large changes of a gradient, but not always those of about 10%.", "Where the asymmetry is near 1, Vzz's sign and axis say little."]}, "run_times": {"this_property": ["r²SCAN+rVV10 single point with electric field gradients (66 atoms, 60 k-points): 27 s on 16 vCPUs (AMD EPYC).", "r²SCAN+rVV10 single point (66 atoms, 60 k-points): 28 s on 16 vCPUs (AMD EPYC).", "Together these used 15 vCPU-minutes."]}}